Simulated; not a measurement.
{"formula": "LiTl2NbS4", "space_group": "Fddd", "property": "electric field gradients and quadrupole couplings", "method": {"name": "r²SCAN+rVV10", "program": "dft", "known_error": "In our tests on 74 crystals, 83 quadrupole couplings of various elements lay typically 10% from the measured ones, and within 25% four times in five, though small ones can be far off."}, "notes": ["The gradients are for atoms at rest. Vzz is the tensor's principal value of largest size. A coupling is the size of eQVzz/h, for the isotope's tabulated quadrupole moment Q (Stone, IAEA, INDC(NDS)-0833, 2021).", "Spin–orbit coupling is left out, which can move the gradients at and beside Tl. In our tests it moved some heavy elements' by next to nothing, and Bi's in Bi₂Se₃ by over half.", "We haven't compared a gradient at Tl with measurement, so the known error doesn't cover it.", "The remaining notes are on the crystal's structure and ground state.", "The gap in r²SCAN+rVV10 is typically 20 to 30% too narrow, by our tests."], "caution": "Some of these results are doubtful; see the notes after them.", "structure": {"origin_choice": 2, "cell": {"a": 5.946, "b": 12.869, "c": 22.157}, "sites": [["Li", "8a", 0.125, 0.125, 0.125], ["Tl", "16g", 0.125, 0.125, 0.4482], ["Nb", "8b", 0.125, 0.125, 0.625], ["S", "32h", 0.0993, 0.2744, 0.934]], "relaxed_in": "r²SCAN+rVV10", "starting_structure": "a calculated one, made by putting other elements into a structure from the Materials Project or the Crystallography Open Database and relaxing it with the learned potential PET-OMat"}, "values": {"sites": {"Li": {"Vzz_1e21_V_per_m2": 0.039, "asymmetry": 0.95, "isotope": "7Li", "quadrupole_coupling_size_MHz": 0.038, "highest_NQR_line_MHz": 0.022}, "Tl": {"Vzz_1e21_V_per_m2": -5.84, "asymmetry": 0.38}, "Nb": {"Vzz_1e21_V_per_m2": -0.83, "asymmetry": 0.66, "Vzz_axis": "along a", "isotope": "93Nb", "quadrupole_coupling_size_MHz": 6.39, "highest_NQR_line_MHz": 1.03}, "S": {"Vzz_1e21_V_per_m2": -2.38, "asymmetry": 0.8, "isotope": "33S", "quadrupole_coupling_size_MHz": 4.0, "highest_NQR_line_MHz": 2.2}}}, "ground_state": {"method": "r²SCAN+rVV10", "program": "dft", "energy_above_hull_meV_per_atom": 47, "magnetic_order": "none"}, "notes_on_the_results": {"notes": ["By Löwdin's projections, Nb's d orbitals hold 3.92 electrons, and dxy + dx²−y² − (dxz + dyz)/2 − dz² is −0.02, with z along the axis of Vzz. These counts move charge from anions to cations, so they compare only between sites with like neighbours, and to about 0.03 electron. A positive imbalance makes Vzz more positive, but uneven p orbitals, which aren't counted, often outweigh it.", "Where the asymmetry is near 1, Vzz's sign and axis say little."]}, "run_times": {"this_property": ["r²SCAN+rVV10 single point with electric field gradients (16 atoms, 120 k-points): 12 s on 16 vCPUs (Intel Xeon).", "r²SCAN+rVV10 single point (16 atoms, 120 k-points): 16 s on 16 vCPUs (Intel Xeon).", "Together these used 7.5 vCPU-minutes."]}}